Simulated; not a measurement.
{"subject": "A step of wet etching: the Ge–H bond of GeH(GeH₃)₂–H, attacked in water by HO₂⁻, as an oxidant, with 2 further water molecules", "context": "The cluster is a free molecule that stands for one site of germanium, with no lattice to hold it. The etchant is met in the SC-1 clean. Clusters and etchants are crossed systematically, so this needn't be a workable etch, and one step's rate isn't a film's etch rate.", "cluster_smiles": "[GeH3][GeH:1]([GeH3])[H:2]", "etchant_smiles": "[O-:3][OH:4]", "numbered_atoms": "1 is the centre, 2 leaves it, and 3 or an atom like it attacks, and parts from 4. Protons on N, O, S and halogens are free to move, so the names are of the starting forms.", "total_charge": -1, "method": {"search": "A learned potential (OrbMol-v2), with a correction for the solvent that we fitted to DFT, searched at random for the complexes, intermediates and saddles, with protons passing directly or by way of the other molecules. It kept only paths on which the named etchant breaks the named bond, though a water may bind the centre too, and which leave the cluster's other bonds whole. So an attack by another of the molecules, on another bond or on a capping group may be faster. Most of that search ran on a quicker network that we taught to copy the potential, which then refined the lowest. A further search sought only a 1,2-shift, in which the oxidant's O binds one end of the bond, and the other end moves on to it as the oxidant splits. All structures are closed shells, so no path by way of radicals, or of the solid's own electrons and holes, was searched.", "structures_and_vibrations": "B3LYP-D4 in PySCF, in a C-PCM continuum of water with SMD's radii (but at least 2 Å for metals), then converged the lowest candidates, followed each saddle downhill to both its ends by relaxations in short steps, and gave the vibrations, by differences of its forces. Its basis is def2-SVP on H to F, and def2-TZVP on heavier atoms without the main groups' f functions, with diffuse functions on N, chalcogens and halogens. Every structure, vibration and energy here is from DFT or beyond. ", "energies": "Final energies are single points by PySCF, in the def2-TZVPD basis with density fitting, in SMD's continuum of water at 25 °C, with SMD18's radii for Br and I and at least 2 Å for each metal. Elements past Kr have def2's scalar-relativistic core potentials, and there is no other relativity, no spin–orbit coupling and no counterpoise correction. The second continuum is C-PCM, with 1.2 times the van der Waals radii (1.32 Å for H, and at least 2.4 Å for metals) and no surface tensions. The values in a vacuum are on the same structures. There most ions with two or more negative charges don't bind their last electrons, which only the basis holds in. CCSD(T) is a composite estimate of its basis limit in a vacuum, with ωB97M-V's solvation energy added: Hartree–Fock in quadruple zeta, MP2's correlation extrapolated from triple and quadruple zeta (both by PySCF), and Psi4's DLPNO-CCSD(T) less its local MP2 in triple zeta, with its normal cut-offs, but for a tight one on pairs and looser ones on triples. The bases are jun-cc-pV(n+d)Z for H, B to F and Al to Cl, cc-pwCVnZ for the d block, and aug-cc-pwCVnZ less its highest diffuse shell for the heavier p block, with core potentials from Cu on. The d block's outer cores and the heavier p block's d shells are correlated, and other cores are frozen. On 14 small reactions of ours, the local approximation was 0.014 eV (0.6% of their mean size) from canonical CCSD(T) on average, and at most 0.04 eV (3%), and bound every complex a little too weakly.", "charges_and_bond_orders": "Charges, Wiberg's bond orders (both in intrinsic atomic orbitals) and frontier levels are ωB97M-V's in SMD. Atoms are numbered by their lines in that point's own structure, and angles are in degrees.", "free_energies": "A free energy adds to each method's energy the zero-point and thermal terms of a rigid rotor and harmonic oscillator, with Grimme's free-rotor entropy for soft modes, at 1 mol/L. Each state is the lowest arrangement that was found for it, with no symmetry number or entropy of conformers, so values are for one bond. Changes of conformer and of hydrogen bonds, the moves of protons away from an intermediate's centre or within the reactants' and products' complexes, and a metal's uptake of water are all taken to be fast.", "barriers_and_rates": "The barrier is the largest rise in free energy along the path, from the separate reactants, their complex, or any intermediate that is reached before that rise's top. B3LYP-D4, with estimated thermal terms, judges which minima off the path are so reached. But where such a minimum seemed deep enough to raise the barrier, and its way in lay within about 30 kJ/mol of that top, ωB97M-V at 25 °C settles it for all methods. Every method's barrier is along the path that is lowest by ωB97M-V, which needn't be its own lowest. Rates are Eyring's, with no tunnelling or recrossing. The continuum is that of pure water at 25 °C at every temperature, which is a rough stand-in for a hot or concentrated bath, and its own entropy is counted in the energy. Bringing molecules together costs a gas's entropy here, so a barrier from the separate reactants probably grows too fast with temperature, by roughly 15 kJ/mol in 100 K, and these rates give no reliable activation energy."}, "known_errors": "These calculations missed their check against measurements, in every method. On 31 measured rates of molecules in water, ωB97M-V's barriers are 13 kJ/mol (17%) off on average, which is over a hundredfold in rate. It orders 49 of 53 clearly different pairs of molecules' rates rightly, but its differences are about as far off as the measured ones are large. Against 19 etch rates of Si, Ge and their compounds, each taken as one site's barrier, it's 27 kJ/mol (30%) off, and orders only 16 of 21 clear pairs rightly, so it doesn't predict selectivities. Its 22 activation energies are 30 kJ/mol (51%) too low on average. No molecule tested an oxidation, fluoride's attack on Si, or any bond of Si or Ge but Si–O, and nothing tested HfO₂, ZrO₂, a low-k film or any III–V compound but AlN. For bonds of Ge, ωB97M-V rightly makes SiGe slower than Si in TMAH, but with a barrier 40 kJ/mol (46%) too high. That of Ge in H₂O₂ is 57 (83%) too high, which wrongly makes it slower than Si there, though it really etches far faster. In our oxidations by peroxides, ωB97M-V is on average 14 kJ/mol (about 12% of the barrier) above CCSD(T) at 100 highest saddles whose O–O is over 1.7 Å, by up to 49, but on average level with it at 292 shorter ones. So a barrier with a long O–O is probably too high, and its choice between two mechanisms with unlike O–O lengths is unreliable. The products' complex is the lowest oxidised form that was found, which may lie further steps beyond the last saddle. In our own tests, three new searches in place of the one, with an earlier and less thorough way of following them up, moved 102 barriers by 4 kJ/mol (6%) on average, 13 of them by over 10, and by at most 26. Converging and vibrating the structures again in a triple-zeta basis on every atom moved 21 smaller cases' barriers by 1.2 kJ/mol (1.4%) on average, and by at most 4. The forces leave out the grid's response. Adding it, on a finer grid, moved 34 structures' free energies by 0.3 kJ/mol on average (0.4% of a typical barrier), and by at most 3.", "separate_reactants": {"about": "The zero of every level is the cluster alone at 1 mol/L, and the etchant together with its waters at 1 mol/L, each in the continuum.", "cluster": {"centre": "Ge2", "centre's_charge": 0.15, "centre's_neighbours": [{"atoms": "Ge2–H7", "group": "H, which leaves", "length_ang": 1.546, "bond_order": 0.97, "charge": -0.08}, {"atoms": "Ge2–Ge1", "group": "GeH₃", "length_ang": 2.437, "bond_order": 0.99, "charge": 0.28, "angle_from_the_leaving_atom": 110}, {"atoms": "Ge2–Ge3", "group": "GeH₃", "length_ang": 2.437, "bond_order": 0.99, "charge": 0.28, "angle_from_the_leaving_atom": 110}, {"atoms": "Ge2–H8", "group": "H", "length_ang": 1.546, "bond_order": 0.97, "charge": -0.08, "angle_from_the_leaving_atom": 107}], "highest_filled_eV": -9.348, "lowest_empty_eV": 1.337}, "etchant_with_its_waters": {"molecules": "HO₂⁻ + 2 H₂O", "highest_filled_eV": -8.698}}, "mechanism": "oxidation in one step", "lowest_path_found": [{"point": "the reactants' complex", "molecules": "Ge₃H₈ + HO₂⁻ + 2 H₂O", "free_energy_at_25_C_kJ_per_mol": {"ωB97M-V": 26.7, "PBE0-D3(BJ)": 26.9, "r²SCAN-D4": 26.8, "LC-ωPBE-D3(BJ)": 28.1, "ωB97M-V in C-PCM": 37.8}, "energy_without_thermal_terms_by_ωB97M-V_kJ_per_mol": -25.2, "centre": "Ge2", "centre's_charge": 0.14, "centre's_neighbours": [{"atoms": "Ge2–H4", "group": "H, which leaves", "length_ang": 1.547, "bond_order": 0.96, "charge": -0.08}, {"atoms": "Ge2–Ge1", "group": "GeH₃", "length_ang": 2.435, "bond_order": 1.0, "charge": 0.27, "angle_from_the_leaving_atom": 110}, {"atoms": "Ge2–Ge3", "group": "GeH₃", "length_ang": 2.436, "bond_order": 0.99, "charge": 0.28, "angle_from_the_leaving_atom": 109}, {"atoms": "Ge2–H12", "group": "H", "length_ang": 1.547, "bond_order": 0.97, "charge": -0.08, "angle_from_the_leaving_atom": 107}], "imaginary_modes_counted_as_real_per_cm": ["40i", "23i"]}, {"point": "saddle 1", "what": "Between the two ends of its descents, Ge2–O5 forms, H4–O5 forms, Ge2–H4 breaks and O5–O6 breaks.", "unstable_mode_per_cm": "753i", "that_mode_mostly_changes": ["H4–O5", "Ge2–H4", "O5–O6"], "free_energy_at_25_C_kJ_per_mol": {"ωB97M-V": 140.9, "PBE0-D3(BJ)": 115.0, "r²SCAN-D4": 83.2, "LC-ωPBE-D3(BJ)": 165.1, "ωB97M-V in C-PCM": 146.5}, "energy_without_thermal_terms_by_ωB97M-V_kJ_per_mol": 92.4, "centre": "Ge2", "centre's_charge": 0.15, "centre's_neighbours": [{"atoms": "Ge2–H4", "group": "H, which leaves", "length_ang": 1.663, "bond_order": 0.62, "charge": 0.08}, {"atoms": "Ge2–Ge1", "group": "GeH₃", "length_ang": 2.438, "bond_order": 0.98, "charge": 0.27, "angle_from_the_leaving_atom": 108}, {"atoms": "Ge2–Ge3", "group": "GeH₃", "length_ang": 2.434, "bond_order": 0.99, "charge": 0.28, "angle_from_the_leaving_atom": 110}, {"atoms": "Ge2–O5", "group": "O(O)", "length_ang": 2.836, "bond_order": 0.18, "charge": -0.67, "hydrogen_bonds_accepted": 1, "angle_from_the_leaving_atom": 14}, {"atoms": "Ge2–H12", "group": "H", "length_ang": 1.551, "bond_order": 0.95, "charge": -0.07, "angle_from_the_leaving_atom": 105}], "other_changing_bonds": [{"atoms": "H4–O5", "length_ang": 1.281, "bond_order": 0.33}, {"atoms": "O5–O6", "length_ang": 1.794, "bond_order": 0.62}]}, {"point": "the products' complex", "molecules": "Ge₃H₇O⁻ + 3 H₂O", "free_energy_at_25_C_kJ_per_mol": {"ωB97M-V": -331.0, "PBE0-D3(BJ)": -333.4, "r²SCAN-D4": -335.8, "LC-ωPBE-D3(BJ)": -333.1, "ωB97M-V in C-PCM": -332.8}, "energy_without_thermal_terms_by_ωB97M-V_kJ_per_mol": -386.0, "centre": "Ge2", "centre's_charge": 0.59, "centre's_neighbours": [{"atoms": "Ge2–H4", "group": "H(O), which leaves", "length_ang": 3.739, "bond_order": 0, "charge": 0.39}, {"atoms": "Ge2–Ge1", "group": "GeH₃", "length_ang": 2.45, "bond_order": 0.94, "charge": 0.21}, {"atoms": "Ge2–Ge3", "group": "GeH₃", "length_ang": 2.451, "bond_order": 0.94, "charge": 0.21}, {"atoms": "Ge2–O5", "group": "O", "length_ang": 1.781, "bond_order": 0.88, "charge": -0.96, "hydrogen_bonds_accepted": 3}, {"atoms": "Ge2–H12", "group": "H", "length_ang": 1.558, "bond_order": 0.91, "charge": -0.12}], "imaginary_modes_counted_as_real_per_cm": ["52i", "5i"]}], "barrier": {"at_25_C_kJ_per_mol": {"ωB97M-V": 140.9, "PBE0-D3(BJ)": 115.0, "r²SCAN-D4": 83.2, "LC-ωPBE-D3(BJ)": 165.1, "ωB97M-V in C-PCM": 146.5}, "range_over_the_methods_kJ_per_mol": 81.9, "that_range_as_percent_of_ωB97M-V's_barrier": 58, "by_ωB97M-V_it_runs": "from the separate reactants to saddle 1", "its_parts_by_ωB97M-V_kJ_per_mol": {"energy_in_a_vacuum": 56.7, "the_continuum": 35.7, "zero_point_energy": -2.1, "thermal_enthalpy": 0.8, "minus_T_times_entropy": 49.7}, "the_same_rise_by_the_structures'_B3LYP-D4_kJ_per_mol": 109.3}, "rates": [{"celsius": 25, "barrier_by_ωB97M-V_kJ_per_mol": 140.9, "log10_of_the_rate_per_second_with_1_mol_per_L_of_etchant": {"ωB97M-V": -11.9, "PBE0-D3(BJ)": -7.4, "r²SCAN-D4": -1.8, "LC-ωPBE-D3(BJ)": -16.1, "ωB97M-V in C-PCM": -12.9}, "log10_of_the_dilute_rate_constant_from_the_separate_reactants_by_ωB97M-V_L_per_mol_s": -11.9}, {"celsius": 80, "barrier_by_ωB97M-V_kJ_per_mol": 150.1, "log10_of_the_rate_per_second_with_1_mol_per_L_of_etchant": {"ωB97M-V": -9.3, "PBE0-D3(BJ)": -5.5, "r²SCAN-D4": -0.8, "LC-ωPBE-D3(BJ)": -12.9, "ωB97M-V in C-PCM": -10.2}}], "net_reaction": {"about": "That bond's reaction with the neutral reagent, between separate molecules in the continuum with no explicit water, each at 1 mol/L but for water, which is pure. The path's own products may differ from these, as by taking up water. Against eight measured equilibria, ωB97M-V's net reactions are 28 kJ/mol (109%) too favourable for the four in which HF replaces a borate's OH, and 6 (47%) off on average for the rest.", "smiles": "OO + [GeH3][GeH2][GeH3] >> O + [OH][GeH]([GeH3])[GeH3]", "free_energy_at_25_C_kJ_per_mol": {"ωB97M-V": -351.1, "PBE0-D3(BJ)": -346.7, "r²SCAN-D4": -348.1, "LC-ωPBE-D3(BJ)": -351.4, "CCSD(T)": -360.8, "ωB97M-V in C-PCM": -342.4}, "energy_without_thermal_terms_by_ωB97M-V_kJ_per_mol": -367.5}, "starts_in_the_search": 11177, "doubts": ["Some of these results are doubtful; see the notes after them."], "series": ["Ge–H, with H or GeH₃ on the centre, in which what changes is the number of GeH₃ groups on the centre", "MH–H with two M′H₃ groups, in which what changes is the elements M and M′", "GeH(GeH₃)₂–H with each etchant"], "structures_ang": {"the separate cluster": ["Ge 0.078 -1.775 1.013", "Ge -0.942 0.286 0.205", "Ge 0.616 1.564 -1.163", "H 1.325 -1.458 1.865", "H -0.905 -2.591 1.881", "H 0.518 -2.656 -0.175", "H -2.202 -0.053 -0.624", "H -1.400 1.145 1.406", "H -0.028 2.865 -1.689", "H 1.074 0.728 -2.376", "H 1.867 1.945 -0.344"], "the reactants' complex": ["Ge -1.926 0.687 -1.356", "Ge -1.471 1.022 1.013", "Ge 0.886 1.342 1.541", "H -2.017 -0.174 1.828", "O 1.096 -1.681 -0.781", "O 2.314 -2.021 -0.039", "O -0.804 -2.834 0.572", "O 1.794 0.385 -2.199", "H -1.272 1.810 -2.187", "H -3.450 0.737 -1.608", "H -1.402 -0.669 -1.861", "H -2.250 2.273 1.484", "H 1.628 2.052 0.390", "H 1.593 -0.002 1.819", "H 1.042 2.211 2.809", "H 2.314 -1.371 0.686", "H -1.244 -2.133 1.075", "H -0.074 -2.359 0.047", "H 1.508 -0.413 -1.637", "H 1.734 1.140 -1.596"], "saddle 1": ["Ge 0.077 -3.032 0.594", "Ge -1.057 -1.346 -0.753", "Ge -2.579 0.025 0.562", "H 0.103 -0.394 -1.470", "O 0.706 0.735 -1.531", "O 1.771 2.098 -2.008", "O 1.812 3.504 0.304", "O 1.260 0.835 1.098", "H 1.200 -3.721 -0.209", "H 0.700 -2.383 1.846", "H -0.921 -4.117 1.056", "H -1.816 -2.012 -1.929", "H -1.839 0.617 1.780", "H -3.143 1.191 -0.276", "H -3.765 -0.815 1.086", "H 2.587 1.581 -2.089", "H 1.611 2.732 0.870", "H 1.831 3.073 -0.593", "H 1.039 0.779 0.119", "H 0.421 0.651 1.546"], "the products' complex": ["Ge -2.386 -0.536 1.292", "Ge -0.118 -0.881 0.432", "Ge -0.200 -1.909 -1.791", "H -1.645 2.532 0.470", "O 0.743 0.676 0.352", "O -0.758 2.774 0.774", "O 1.656 1.296 -2.019", "O 2.848 0.912 1.870", "H -3.173 0.438 0.384", "H -2.382 0.063 2.717", "H -3.181 -1.862 1.346", "H 0.649 -1.835 1.395", "H -0.783 -3.340 -1.736", "H -1.086 -1.086 -2.754", "H 1.207 -2.003 -2.429", "H -0.196 1.947 0.605", "H 1.302 1.031 -1.107", "H 1.895 0.457 -2.440", "H 3.576 0.525 1.363", "H 2.032 0.799 1.276"]}, "notes_on_the_results": {"doubts": ["The structures' own method gives a barrier 32 kJ/mol lower, so ωB97M-V's own saddle may lie elsewhere."]}, "run_times": ["search by a learned potential (OrbMol-v2) plus a model of solvation, 5 runs (9 to 20 atoms): 18 to 1,052 s each on 16 vCPUs (AMD EPYC).", "convergence of saddles, with the descents to their ends, by B3LYP-D4 in C-PCM water, in PySCF, 2 runs (20 atoms): 403 to 1,130 s each on 8 vCPUs (AMD EPYC).", "relaxation of the lowest candidates by B3LYP-D4 in C-PCM water, in PySCF, 2 runs (20 atoms): 357 to 397 s each on 8 vCPUs (AMD EPYC).", "search by a learned potential (OrbMol-v2) plus a model of solvation (20 atoms): 281 s on 32 vCPUs (AMD EPYC).", "vibrations by B3LYP-D4 in C-PCM water, in PySCF, 4 runs (12 to 20 atoms): 214 to 567 s each on 16 vCPUs (AMD EPYC, Intel Xeon).", "def2-TZVPD single points in PySCF, in four functionals in SMD water, and in ωB97M-V also in C-PCM and a vacuum, 10 runs (3 to 20 atoms): 18 to 723 s each on 4 vCPUs (AMD EPYC).", "relaxation of the lowest candidates by B3LYP-D4 in C-PCM water, in PySCF, 9 runs (3 to 12 atoms): 16 to 92 s each on 4 vCPUs (AMD EPYC).", "vibrations by B3LYP-D4 in C-PCM water, in PySCF, 5 runs (3 to 11 atoms): 7 to 227 s each on 4 vCPUs (AMD EPYC).", "search by a learned potential (OrbMol-v2) plus a model of solvation, 2 runs (3 to 4 atoms): 10 to 60 s each on 4 vCPUs (AMD EPYC)."]}